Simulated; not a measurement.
{"formula": "BaCu2GeS4", "space_group": "P3_121", "property": "point defect", "of": {"defect": "Cu on Ba's site"}, "method": {"name": "HSE06 supercell at one k-point, with the atoms held where r²SCAN left them after a search in PBEsol, and corrected for its size", "program": "VASP 6.6.1, with our DFT code for the band gap and the permittivities, and pydefect 0.10.1 for the correction"}, "notes": ["Charges from +1 to −3 were calculated, in a supercell of 72 atoms whose images lie 10.8 Å apart. There, at one mean-value k-point, away from Γ, VASP relaxed 19 defect structures with PBEsol, and then, with r²SCAN, the best at each charge that the defect held. A relaxation stops, often at its first step in the second functional, once it is predicted to gain under 4 meV more in the first or 8 meV in the second, and that gain is counted. One that runs out of steps may have up to 50 meV left. The size correction (after Kumagai and Oba) uses a static permittivity of 10.3 to 10.4 by axis.", "Only the nearest neighbours are listed, so longer bonds may be left out.", "The remaining notes are on the crystal's structure and ground state.", "A measured crystal that otherwise matches it is reported with a distortion to a lower symmetry, which the calculated one lacks.", "r²SCAN puts Cu's and Ag's filled d levels too high, so such a compound's gap is typically 0.6 to 1.1 eV too narrow, and can close."], "caution": "Some of these results are doubtful; see the notes after them.", "structure": {"cell": {"a": 6.229, "c": 15.446}, "sites": [["Ba", "3a", 0.4318, 0, "1/3"], ["Cu", "6c", 0.0684, 0.4218, 0.4221], ["Ge", "3b", 0.2886, 0, "5/6"], ["S", "6c", 0.0461, 0.5306, 0.0528], ["S", "6c", 0.0944, 0.7632, 0.498]], "relaxed_in": "r²SCAN", "starting_structure": "a measured one from the Crystallography Open Database"}, "values": {"host_band_gap_eV": 2.39, "stable_charges": [0, -1, -3], "transition_levels": [{"charges": "0/-1", "above_valence_band_eV": null, "below_conduction_band_eV": null}, {"charges": "-1/-3", "above_valence_band_eV": 2.31, "below_conduction_band_eV": 0.08}]}, "ground_state": {"method": "r²SCAN", "program": "our DFT code", "energy_above_hull_meV_per_atom": 0, "magnetic_order": "none"}, "notes_on_the_results": {"notes": ["VASP then ran HSE06 on six of the defect's structures and on the perfect cell, with the atoms held. Those are the states that were stable in r²SCAN or might become so, with any other spin that lay lowest in PBEsol but that neither of the two could hold, and the hybrid hasn't tested any other charge. The valence-band top is the perfect cell's highest level, moved by r²SCAN's step from its k-point to the true top, and the gap of 2.4 eV is HSE06's by our DFT code.", "A carrier that is widely spread in r²SCAN isn't shown to be localised in the hybrid. In so small a cell its exchange with itself and the size correction then make its level too deep, so that isn't settled. In our tests such acceptors came out 0.15 to 0.35 eV deeper than measured.", "As the Fermi level rises through the gap, the defect's charge goes from 0 to −1, then −3. (0/−1) isn't settled, and came out 0.24 eV above the valence-band top and 2.15 eV below the conduction-band bottom. (−1/−3) lies 2.31 eV above the valence-band top and 0.08 eV below the conduction-band bottom. It takes more than one electron at once (negative U), and there the charge −2 lies 0.19 eV higher. No positive state was found to be stable in the gap (though the crossing (+1/0) lies only 0.15 eV inside the valence band).", "Counting from the valence-band top, the study from r²SCAN's energies, in the same gap, has (0/−1) shallow, about 0.098 eV from the valence-band top by a hydrogen-like model; (−1/−3) at 2.12 eV. Not all of that study's levels are settled.", "At a charge of −1, it has 3 S at 2.28 to 2.41 Å and 3 Cu at 2.58 to 3.35 Å, where Ba had 8 S at 3.16 to 3.25 Å and 6 Cu at 3.44 to 3.81 Å (of which 3 Cu are now 4.04 to 4.21 Å away and 5 S are now 3.45 to 4.38 Å away), and lies 1.5 Å off the site. At a charge of 0, with one unpaired electron and 36% of the atoms' spin on two Cu and one S, it has 4 S at 2.28 to 3.41 Å and 3 Cu at 2.63 to 3.39 Å, where Ba had 8 S at 3.16 to 3.25 Å and 6 Cu at 3.44 to 3.81 Å (of which 3 Cu are now 4.07 to 4.19 Å away and 4 S are now 3.64 to 4.34 Å away), and lies 1.5 Å off the site. At a charge of −3, it has 3 S at 2.25 to 2.31 Å and 3 Cu at 2.44 to 3.49 Å, where Ba had 8 S at 3.16 to 3.25 Å and 6 Cu at 3.44 to 3.81 Å (of which 3 Cu are now 4.03 to 4.26 Å away and 5 S are now 3.51 to 4.65 Å away), and lies 1.6 Å off the site, and one S atom has moved 1.4 Å towards the defect's site.", "Where Cu has a partly filled d or f shell, its levels are less sure, since its structures and spins come from semilocal functionals, and a hybrid too can misplace such a shell. That near the conduction-band bottom, and at so high a charge, (−1/−3) may not lie in the gap at all, given the error of the correction for the cell's size.", "The remaining notes are on the crystal's structure and ground state.", "The crystal's relaxation began in space group P3_1 with 24 atoms in the primitive cell, and ended within 0.03 Å of the higher symmetry of space group P3_121."], "on_the_method": {"known_error": "This sort of defect wasn't checked systematically, but donors' levels deeper than 0.1 eV were 0.3 eV from measured ones on average, and anion vacancies' 0.5 eV."}}, "run_times": {"this_property": ["Our DFT code, r²SCAN single point (24 atoms, 36 k-points): 27 s on 4 vCPUs (Intel Xeon Platinum 8259CL).", "Our DFT code, HSE06 single point with band energies (24 atoms, 36 k-points, bands at 1 k-point): 4.3 min on 16 vCPUs (AMD EPYC).", "Our DFT code, r²SCAN single point with band energies (24 atoms, 50 k-points, bands at 4 k-points): 38 s on 4 vCPUs (Intel Xeon Platinum 8488C).", "Our DFT code, r²SCAN DFPT Γ-point phonons, permittivity and Born charges with their ground state (24 atoms, 50 k-points, further k-points of its own for the field's response): 4.0 min on 16 vCPUs (AMD EPYC).", "pydefect, finite-size charge corrections, 31 runs: 2 to 6 s each on 4 vCPUs, summing to 73 s.", "Its runs, timed or not, include those on the perfect crystal, and the semilocal search for the defect's structures."]}}